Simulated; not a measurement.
{"material": "amorphous Sr₀.₈Al₀.₂O₁.₁ on 4H-SiC", "family": "amorphous insulators on GaN and silicon carbide", "design": {"channel": "4H-SiC", "host": "Sr", "guest": "Al", "share": 0.2, "nitrogen": 0}, "what": "one cell of amorphous Sr₀.₈Al₀.₂O₁.₁", "formula": "Al10Sr40O55", "method": "Quenched from the melt with the learned potential PET-MAD, which also gave the vibrations, and relaxed with its cell in r²SCAN (our DFT code). The gap with vibrations is from one snapshot, so its difference from the gap at rest is noisy. A gap is at Γ. It passes over one filled level for every 20 anions, and up to as many empty ones that are spread over fewer than ten atoms. Our DFT code is version 0.2.0, and VASP is version 6.6.1, in our patched build r10. PET-MAD gives forces in two ways, as the gradient of its energy and by a quicker direct prediction, which needn't agree with it. This cell was quenched with the gradient, and the glasses in the method's own check against measurements with the direct forces. The optical permittivity is from r²SCAN in VASP.", "check_against_measurements": {"summary": "Barriers for holes were compared with 18 photoemission values from three groups, mostly of simple oxides on GaN. A change of insulator within one group's values was 0.63 eV off, against 1.03 eV for predicting no change, but among the metal oxides alone it was hardly better than predicting no change. Barriers for electrons failed the same check (1.6 eV off, no better than no change), and oxynitrides, the interface's own dipole and the other properties are unchecked.", "properties": {"barrier for holes": {"bar": "missed, with an error in a change of 0.63 eV, where 0.5 was allowed and predicting no change gives 1.03", "least_change_taken_as_resolved": "0.65 eV"}}, "failed": {"barrier for electrons": "an error in a change of 1.63 eV, against a bar of 0.50 and 1.60 for predicting no change"}}, "known_limit": "Against 12 measured cases on GaN and SiC, ten of this method's conduction edges were within about 0.8 eV, as often high as low. MgO's was about 3 eV too low, and that of an oxide of Al and Ti 1.5 eV too high. So a change in the barrier for electrons between insulators was no better than predicting none.", "caveats": ["By our own rule, a cell is partly crystallised if its cations' strongest Bragg peak is over half a perfect crystal's. Glassy ones have 0.15 to 0.4 of it, and some lie between.", "The hybrid's gaps of these glasses can miss those of real films by about 2 eV either way. Silica's is 9.9 eV against a measured 8.9 (Afanas'ev and Stesmans, 2000), and MgO's barriers on GaN are 2.3 eV for holes and 0.1 for electrons, against a measured 1.2 and 2.8 (Supardan and colleagues, 2019)."], "quench_ps": 14.1, "partly_crystallised": false, "density_g_cm3": 4.202, "optical_permittivity_zz": 3.156, "gap_ev": {"r2scan": 3.192, "hse06": 4.147, "dielectric_dependent_pbe0": 5.452, "dielectric_dependent_pbe0_with_vibrations": 5.21}, "cations": {"Al": {"anions_around": 4.0, "median_bond_angstrom": 1.78}, "Sr": {"anions_around": 5.525, "median_bond_angstrom": 2.529}}, "largest_force_left_ev_angstrom": 0.031, "structure_from_learned_potential": {"lattice_angstrom": [[12.276, 0.0, 0.0], [0.0, 12.276, 0.0], [0.0, 0.0, 12.276]], "sites_fractional": [["O", 0.0716, 0.8394, 0.6539], ["Al", 0.5027, 0.7039, 0.9895], ["Sr", 0.0317, 0.2087, 0.0337], ["Sr", 0.0415, 0.4801, 0.9808], ["Al", 0.5482, 0.9641, 0.3758], ["O", 0.2871, 0.7809, 0.6595], ["O", 0.6679, 0.2172, 0.9299], ["Al", 0.2909, 0.3122, 0.49], ["Sr", 0.4889, 0.7445, 0.3096], ["O", 0.0443, 0.5453, 0.5849], ["Sr", 0.7127, 0.7462, 0.4879], ["O", 0.5938, 0.4058, 0.0286], ["Sr", 0.6134, 0.2765, 0.4029], ["Sr", 0.5027, 0.4323, 0.1987], ["O", 0.4771, 0.7721, 0.1149], ["O", 0.2306, 0.9682, 0.5338], ["Sr", 0.3223, 0.651, 0.8023], ["O", 0.808, 0.2589, 0.6623], ["O", 0.7816, 0.0235, 0.7703], ["Sr", 0.8441, 0.4615, 0.6155], ["O", 0.3255, 0.3812, 0.155], ["Sr", 0.777, 0.0495, 0.3327], ["Sr", 0.1102, 0.4059, 0.737], ["O", 0.1928, 0.0757, 0.2029], ["O", 0.545, 0.234, 0.2306], ["O", 0.1992, 0.0002, 0.7638], ["O", 0.0656, 0.7985, 0.3804], ["Sr", 0.0294, 0.7722, 0.0275], ["O", 0.633, 0.9198, 0.27], ["O", 0.7412, 0.5419, 0.4778], ["O", 0.6585, 0.9478, 0.9976], ["Sr", 0.7265, 0.8236, 0.852], ["Sr", 0.0077, 0.6671, 0.7469], ["Sr", 0.5052, 0.9665, 0.1207], ["O", 0.637, 0.4082, 0.7953], ["Sr", 0.6797, 0.9935, 0.6011], ["O", 0.1644, 0.3111, 0.9106], ["O", 0.814, 0.2254, 0.4283], ["Sr", 0.1305, 0.1354, 0.5626], ["O", 0.4495, 0.2925, 0.8621], ["Sr", 0.2255, 0.9786, 0.0178], ["Sr", 0.4787, 0.3559, 0.6786], ["O", 0.4368, 0.5436, 0.677], ["O", 0.2782, 0.2563, 0.625], ["O", 0.9269, 0.1757, 0.8515], ["O", 0.5404, 0.8579, 0.4746], ["Sr", 0.7016, 0.254, 0.1209], ["Al", 0.1367, 0.1645, 0.3023], ["O", 0.9297, 0.4833, 0.7946], ["Sr", 0.8228, 0.048, 0.9831], ["Sr", 0.9866, 0.927, 0.4982], ["Al", 0.6933, 0.5373, 0.3434], ["O", 0.1537, 0.5683, 0.8433], ["O", 0.8796, 0.3799, 0.0569], ["Sr", 0.1689, 0.6975, 0.5039], ["Sr", 0.1724, 0.4425, 0.2541], ["O", 0.9201, 0.7938, 0.8671], ["Sr", 0.2925, 0.1694, 0.8272], ["O", 0.9409, 0.106, 0.6173], ["O", 0.4945, 0.0333, 0.6868], ["Sr", 0.3292, 0.4176, 0.9688], ["Sr", 0.4754, 0.8356, 0.6684], ["O", 0.8565, 0.1258, 0.1625], ["O", 0.6462, 0.6693, 0.9826], ["O", 0.0475, 0.0828, 0.38], ["Sr", 0.2782, 0.6742, 0.1449], ["Al", 0.205, 0.8985, 0.6591], ["O", 0.4861, 0.7625, 0.8571], ["O", 0.2104, 0.4313, 0.4707], ["Al", 0.8912, 0.2253, 0.5452], ["O", 0.8022, 0.9152, 0.471], ["Sr", 0.5988, 0.601, 0.779], ["Sr", 0.2329, 0.9066, 0.3257], ["Al", 0.064, 0.4451, 0.4855], ["Sr", 0.0065, 0.9741, 0.1996], ["Al", 0.8561, 0.1402, 0.7342], ["Sr", 0.5513, 0.0708, 0.873], ["Sr", 0.9022, 0.3312, 0.2776], ["O", 0.0012, 0.3234, 0.5432], ["O", 0.431, 0.3404, 0.4779], ["O", 0.4, 0.6002, 0.9897], ["Sr", 0.7156, 0.7995, 0.1386], ["Sr", 0.3981, 0.0799, 0.5221], ["O", 0.0824, 0.2727, 0.2267], ["O", 0.4183, 0.9819, 0.3176], ["Sr", 0.9621, 0.6672, 0.2801], ["O", 0.5494, 0.5621, 0.3493], ["O", 0.0317, 0.0023, 0.0002], ["O", 0.7088, 0.4148, 0.2659], ["O", 0.3893, 0.0818, 0.0005], ["Al", 0.5815, 0.3326, 0.9065], ["Sr", 0.0036, 0.9622, 0.8046], ["O", 0.3113, 0.6781, 0.3546], ["O", 0.7503, 0.6412, 0.2612], ["O", 0.0926, 0.5907, 0.1315], ["Sr", 0.4045, 0.5441, 0.4803], ["O", 0.2422, 0.2113, 0.3974], ["O", 0.6672, 0.761, 0.6758], ["Sr", 0.7417, 0.5256, 0.0846], ["Sr", 0.3632, 0.1869, 0.1871], ["Sr", 0.8181, 0.3434, 0.8655], ["O", 0.1883, 0.8385, 0.1345], ["O", 0.0078, 0.4795, 0.3614], ["O", 0.5934, 0.083, 0.4425], ["O", 0.9033, 0.8163, 0.1567]]}, "structure_after_r2scan": {"lattice_angstrom": [[12.485, 0.174, -0.098], [0.174, 12.218, 0.025], [-0.098, 0.025, 12.059]], "sites_fractional": [["O", 0.0756, 0.8382, 0.6524], ["Al", 0.5087, 0.694, 0.9905], ["Sr", 0.0335, 0.204, 0.0311], ["Sr", 0.0422, 0.4762, 0.9822], ["Al", 0.5436, 0.9693, 0.3737], ["O", 0.2875, 0.7759, 0.6609], ["O", 0.674, 0.2177, 0.9308], ["Al", 0.2845, 0.3133, 0.492], ["Sr", 0.4908, 0.7433, 0.3126], ["O", 0.0394, 0.5487, 0.5827], ["Sr", 0.7096, 0.7497, 0.4882], ["O", 0.6151, 0.4121, 0.0239], ["Sr", 0.6079, 0.2837, 0.4003], ["Sr", 0.4994, 0.4464, 0.1758], ["O", 0.4826, 0.7635, 0.1165], ["O", 0.2351, 0.9703, 0.5402], ["Sr", 0.3282, 0.6438, 0.802], ["O", 0.8111, 0.2626, 0.6623], ["O", 0.7851, 0.0242, 0.769], ["Sr", 0.8463, 0.4632, 0.6175], ["O", 0.3209, 0.3908, 0.1517], ["Sr", 0.7687, 0.0485, 0.3341], ["Sr", 0.1127, 0.3934, 0.7353], ["O", 0.1904, 0.0755, 0.1996], ["O", 0.54, 0.2473, 0.2237], ["O", 0.1996, 0.9901, 0.7764], ["O", 0.0682, 0.804, 0.3754], ["Sr", 0.0319, 0.7767, 0.0344], ["O", 0.6278, 0.9205, 0.27], ["O", 0.7279, 0.5427, 0.4881], ["O", 0.6579, 0.9485, 0.9964], ["Sr", 0.7344, 0.8208, 0.8551], ["Sr", 0.0197, 0.6612, 0.7503], ["Sr", 0.4988, 0.9582, 0.1144], ["O", 0.6386, 0.4073, 0.7883], ["Sr", 0.6738, 0.9914, 0.6048], ["O", 0.1657, 0.2957, 0.9076], ["O", 0.8098, 0.2232, 0.4267], ["Sr", 0.1285, 0.1354, 0.5622], ["O", 0.4573, 0.2947, 0.8662], ["Sr", 0.2217, 0.9831, 0.0147], ["Sr", 0.4824, 0.3524, 0.6777], ["O", 0.4399, 0.5422, 0.6719], ["O", 0.2692, 0.2588, 0.6289], ["O", 0.9246, 0.1748, 0.8554], ["O", 0.5371, 0.8649, 0.4767], ["Sr", 0.7012, 0.2578, 0.126], ["Al", 0.1376, 0.1649, 0.3009], ["O", 0.936, 0.4835, 0.7999], ["Sr", 0.8189, 0.0512, 0.9844], ["Sr", 0.9846, 0.9289, 0.4983], ["Al", 0.6887, 0.5364, 0.3479], ["O", 0.1692, 0.5481, 0.8458], ["O", 0.8874, 0.3789, 0.0593], ["Sr", 0.1704, 0.6976, 0.5036], ["Sr", 0.167, 0.4438, 0.2532], ["O", 0.9268, 0.7889, 0.8664], ["Sr", 0.3017, 0.1594, 0.8212], ["O", 0.9433, 0.1063, 0.6182], ["O", 0.4876, 0.044, 0.6909], ["Sr", 0.3185, 0.4136, 0.9583], ["Sr", 0.4694, 0.8427, 0.6731], ["O", 0.8554, 0.1251, 0.1675], ["O", 0.6523, 0.6686, 0.9824], ["O", 0.0488, 0.0875, 0.3801], ["Sr", 0.282, 0.6657, 0.1423], ["Al", 0.206, 0.8957, 0.6633], ["O", 0.4821, 0.753, 0.8574], ["O", 0.2029, 0.4331, 0.4697], ["Al", 0.8902, 0.2261, 0.5436], ["O", 0.8018, 0.9142, 0.4745], ["Sr", 0.6002, 0.6018, 0.7712], ["Sr", 0.2364, 0.9035, 0.3214], ["Al", 0.0582, 0.4469, 0.4832], ["Sr", 0.0019, 0.978, 0.2036], ["Al", 0.8565, 0.1409, 0.7344], ["Sr", 0.5527, 0.0801, 0.8771], ["Sr", 0.9044, 0.324, 0.2771], ["O", 0.997, 0.3246, 0.5396], ["O", 0.4224, 0.3349, 0.4801], ["O", 0.4144, 0.5852, 0.9956], ["Sr", 0.7136, 0.8009, 0.1408], ["Sr", 0.395, 0.0854, 0.5168], ["O", 0.084, 0.2749, 0.2235], ["O", 0.4158, 0.9897, 0.3125], ["Sr", 0.9582, 0.671, 0.2845], ["O", 0.5452, 0.5542, 0.3454], ["O", 0.027, 0.9968, 0.0034], ["O", 0.7136, 0.4171, 0.2673], ["O", 0.3876, 0.082, 0.9994], ["Al", 0.5885, 0.3363, 0.9049], ["Sr", 0.003, 0.9596, 0.805], ["O", 0.3129, 0.6833, 0.3527], ["O", 0.7435, 0.6471, 0.2736], ["O", 0.09, 0.5957, 0.1303], ["Sr", 0.4027, 0.5398, 0.4744], ["O", 0.2406, 0.2106, 0.3981], ["O", 0.6621, 0.7727, 0.6784], ["Sr", 0.7526, 0.5275, 0.0915], ["Sr", 0.3624, 0.1917, 0.1879], ["Sr", 0.8191, 0.3463, 0.8686], ["O", 0.1998, 0.8348, 0.1265], ["O", 0.0013, 0.4813, 0.3566], ["O", 0.5901, 0.0871, 0.4407], ["O", 0.8989, 0.8198, 0.1595]]}, "run_times": ["r²SCAN and HSE06 on the channel's crystal in our DFT code (8 atoms): 8 s on 16 vCPUs (Intel Xeon).", "melt and quench of the insulator on the channel with PET-MAD, 10 runs (285 atoms): 1,040 to 2,829 s each on 16 vCPUs (AMD EPYC).", "r²SCAN relaxation of the stack in our DFT code, 10 runs (381 atoms): 298 to 1,256 s each on 16 vCPUs (Intel Xeon).", "melt, quench and vibrations of the glass with PET-MAD, on its energy's gradient, 6 runs (105 atoms): 1,636 to 2,085 s each on 4 vCPUs (Intel Xeon).", "r²SCAN relaxation of the glass in our DFT code, 6 runs (105 atoms): 107 to 632 s each on 16 vCPUs (AMD EPYC, Intel Xeon).", "levels of the glass in our DFT code, once with HSE06 and twice with dielectric-dependent PBE0, 6 runs (105 atoms): 233 to 702 s each on 16 vCPUs (AMD EPYC, Intel Xeon)."]}